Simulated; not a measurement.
{"material": "amorphous SiO₂/largely crystalline HfO₂ with an oxide layer of 75% Lu and 25% Ca", "family": "dipole layers between amorphous silica and largely crystalline hafnia", "design": {"dopant": "Ca", "codopant": "Lu", "share": 75}, "added_cations_1e14_per_cm2": {"Ca": 1.81, "Lu": 5.44}, "method": "Learned potentials made this structure. NEP89 quenched the two films, and PET-MAD relaxed them, and then, with every mass set to 25 u, melted the middle of the stack at 5000 K, held it at 3200 K for 4.5 ps, cooled it to 1400 K in 9 ps and then to 100 K, and relaxed it. r²SCAN at 500 eV (PAW, Γ point, dipole correction) then relaxed it for up to 12 steps, towards 0.12 eV/Å. Atoms tagged 0 stayed where the potentials put them, and those tagged 2 moved as one body. The undoped stacks' and crystalline oxides' values were calculated beforehand in the DFT code, with the same PAW files. A threshold shift is the vacuum step of a blank, which is the same stack with a layer of HfO₂, less this stack's.", "check_against_measurements": "This method missed its check: for six elements, differences between mean shifts were 0.32 V off, where 0.25 was allowed and predicting no change gives 0.44. That supports a large change's direction, and not its size. The other quantities are unchecked. No measured shift was compared for Ca. No measured shift was compared for Lu.", "limits": "There is no silicon channel, gate metal or fixed charge, and the layer was put at the interface by hand. The potentials have no explicit long-range electrostatics. PET-MAD's energies favour large dipoles more than r²SCAN's do, so it probably exaggerates differences between layers. The slab's free faces can set its gap. The melt's height is fixed by an assumed volume for each oxide, which the added thickness mostly repeats.", "note": "This is one small glass. Its step scatters from glass to glass by 0.6 to 1.2 V, depending on the layer, so only the mean of many is a prediction. A state's shares are as the DFT code divides it among the atoms, and another division would give other shares.", "zero_of_the_shifts": "The blank only adds HfO₂ to HfO₂, which should shift nothing, yet its vacuum step lies 0.26 ± 0.05 V from that of the stack with no layer, for an unknown cause. So the zero of these shifts is unsure by about that much, and those from the blank were mostly more negative than the measured ones.", "threshold_shift_of_all_cells_V": {"mean": -0.442, "standard_error": 0.078, "cells": 128, "mean_from_the_stack_with_no_layer": -0.178}, "r2SCAN": {"vacuum_step_hafnia_less_silica_eV": -0.025, "slab_gap_eV": 4.062, "highest_filled_state_shares": {"O": 0.95, "Si": 0.0, "Hf": 0.05, "Lu": 0.0, "Ca": 0.0}, "lowest_empty_state_shares": {"O": 0.63, "Si": 0.33, "Hf": 0.01, "Lu": 0.01, "Ca": 0.01}, "threshold_shift_V": -1.593, "largest_force_left_eV_per_angstrom": 0.093, "dopants": {"Ca": {"effective_coordination_number": 4.1, "oxygen_bond_angstrom": 2.299, "share_of_its_oxygens_on_Si": 0.44, "share_of_its_oxygens_on_Hf": 0.67}, "Lu": {"effective_coordination_number": 5.28, "oxygen_bond_angstrom": 2.218, "share_of_its_oxygens_on_Si": 0.46, "share_of_its_oxygens_on_Hf": 0.73}}, "Si_O_Si_bridges": 38, "oxygens_on_one_Si": 20, "O_O_bonds": 0}, "structure_from_the_learned_potentials": {"cell_angstrom": [10.5, 10.5, 29.0], "elements": "O O O O O O Si Si O Si Si O Si Si O O O Si O O O O O Si O Si O O O O O O Si O O Si Si Si O Si O O O O Si O O O Si O O Si Si Si O Si O O O Si O Si O O O Si O O O Si O O O Hf O Hf O O Hf O O O O O Hf Hf O O O O O O Hf O Hf O O O O Hf O O O O O O Hf Hf Hf Hf O O Hf O O O Hf Hf O O O Hf O O O Hf Hf Hf O Hf O O O Hf Hf O O Hf O O O O O Hf O O Lu O O Ca O O Lu O O O Lu Ca Lu O Lu O Lu", "tags": "0100101101011100000011111000011001011101100101010000111000100011111111112112211222121222121121121111222111121211222221222121222221211211121121111111111111111111111", "positions_angstrom": [[6.141, 8.973, 7.336], [5.588, 3.0, 17.242], [9.391, 1.949, 9.096], [10.166, 5.298, 6.29], [0.927, 7.632, 9.829], [6.963, 2.756, 8.449], [8.351, 3.193, 9.2], [8.926, 0.726, 15.006], [1.742, 6.793, 5.518], [4.356, 8.759, 10.543], [8.683, 5.002, 6.896], [7.658, 8.917, 12.81], [6.396, 4.414, 17.241], [5.478, 1.906, 13.532], [5.403, 3.307, 6.491], [3.148, 7.397, 7.695], [1.824, 9.548, 8.019], [3.17, 6.574, 6.29], [3.683, 3.306, 8.469], [4.172, 9.455, 9.086], [2.986, 7.282, 16.793], [6.886, 4.91, 15.758], [9.726, 5.837, 10.772], [3.013, 3.939, 9.863], [4.7, 7.171, 10.31], [0.199, 6.823, 6.041], [8.494, 9.266, 6.612], [4.538, 7.1, 5.562], [6.724, 8.22, 5.041], [2.472, 2.822, 10.864], [2.352, 3.604, 13.436], [7.877, 6.436, 6.675], [0.592, 8.653, 8.606], [1.805, 5.077, 9.744], [10.077, 9.801, 9.09], [9.027, 0.396, 9.558], [0.85, 6.182, 10.554], [9.01, 9.731, 12.447], [7.638, 0.006, 8.851], [8.247, 5.207, 11.159], [6.379, 0.63, 13.101], [3.407, 5.007, 6.542], [8.854, 4.558, 8.47], [3.07, 8.818, 11.469], [5.357, 8.448, 5.979], [8.219, 3.625, 10.755], [4.016, 9.436, 6.322], [8.162, 5.452, 12.759], [8.147, 7.855, 5.83], [7.968, 3.675, 6.211], [6.979, 1.038, 6.503], [7.304, 10.127, 7.324], [2.628, 2.332, 12.44], [5.377, 5.78, 9.928], [8.277, 2.22, 15.292], [4.506, 4.257, 7.458], [0.11, 7.644, 7.442], [5.345, 5.358, 8.371], [3.882, 6.4, 14.671], [3.329, 9.028, 7.77], [9.567, 7.525, 5.062], [6.842, 2.643, 6.839], [6.383, 3.224, 13.288], [0.331, 8.47, 17.162], [5.623, 9.417, 11.285], [6.152, 9.561, 12.806], [4.307, 4.706, 10.638], [5.014, 1.734, 15.064], [6.9, 5.812, 10.464], [2.828, 6.0, 15.842], [1.371, 6.278, 12.087], [1.677, 1.09, 12.714], [10.381, 3.621, 23.957], [10.404, 6.436, 16.831], [7.764, 9.693, 18.065], [10.379, 10.312, 22.432], [5.13, 9.193, 22.144], [8.773, 1.547, 18.78], [5.08, 6.312, 19.786], [5.129, 6.471, 21.945], [5.13, 3.942, 22.135], [6.877, 3.622, 23.954], [3.504, 0.198, 20.348], [8.629, 9.197, 22.139], [4.001, 1.668, 16.799], [6.879, 5.06, 22.425], [10.382, 6.428, 23.897], [10.377, 1.178, 23.909], [0.833, 2.86, 19.482], [1.628, 9.192, 22.14], [9.75, 5.016, 20.062], [3.537, 5.048, 20.207], [1.628, 7.719, 23.529], [4.108, 8.02, 19.352], [5.578, 9.259, 18.86], [8.63, 3.947, 22.143], [9.291, 7.171, 15.258], [0.102, 4.305, 17.242], [9.62, 8.257, 19.717], [4.152, 8.464, 15.566], [5.137, 1.221, 21.948], [8.629, 6.474, 21.942], [3.376, 8.868, 23.959], [6.744, 10.42, 20.325], [2.126, 9.067, 14.715], [1.696, 10.197, 18.326], [9.558, 3.506, 18.8], [1.629, 2.473, 23.534], [8.376, 6.55, 19.807], [5.129, 7.721, 23.532], [3.604, 10.174, 16.483], [3.203, 2.358, 18.645], [10.382, 5.058, 22.426], [3.38, 6.425, 23.901], [1.634, 6.469, 21.943], [10.378, 8.869, 23.956], [3.379, 10.306, 22.431], [1.484, 10.2, 16.287], [6.879, 6.428, 23.9], [6.88, 8.87, 23.958], [8.63, 1.226, 21.948], [1.841, 1.109, 19.794], [1.631, 3.94, 22.139], [8.641, 6.611, 17.773], [3.381, 3.619, 23.956], [3.38, 5.058, 22.426], [8.628, 7.724, 23.527], [5.131, 2.474, 23.53], [3.382, 1.177, 23.9], [8.658, 10.257, 19.738], [1.625, 1.22, 21.951], [5.697, 8.417, 16.887], [9.357, 0.408, 13.506], [6.88, 10.312, 22.433], [7.869, 4.017, 14.329], [0.132, 10.459, 20.307], [2.087, 1.719, 16.071], [8.63, 2.474, 23.534], [5.229, 8.837, 13.902], [2.857, 4.519, 16.541], [6.884, 1.179, 23.908], [6.71, 7.744, 19.64], [5.418, 0.665, 18.056], [0.996, 8.37, 19.061], [1.274, 5.93, 15.198], [7.762, 10.275, 15.589], [10.127, 6.371, 13.487], [4.198, 1.939, 12.545], [10.244, 0.612, 15.912], [5.098, 2.015, 19.926], [7.753, 3.83, 17.951], [5.516, 5.524, 17.981], [7.261, 1.354, 17.196], [1.144, 6.455, 18.565], [9.876, 4.311, 14.307], [8.858, 0.156, 11.125], [1.153, 3.536, 15.281], [3.392, 5.547, 12.703], [1.661, 9.541, 12.729], [10.208, 8.642, 12.494], [7.783, 8.279, 16.449], [6.855, 5.258, 20.343], [2.194, 4.397, 18.699]]}, "structure_after_r2SCAN": {"cell_angstrom": [10.5, 10.5, 29.0], "elements": "O O O O O O Si Si O Si Si O Si Si O O O Si O O O O O Si O Si O O O O O O Si O O Si Si Si O Si O O O O Si O O O Si O O Si Si Si O Si O O O Si O Si O O O Si O O O Si O O O Hf O Hf O O Hf O O O O O Hf Hf O O O O O O Hf O Hf O O O O Hf O O O O O O Hf Hf Hf Hf O O Hf O O O Hf Hf O O O Hf O O O Hf Hf Hf O Hf O O O Hf Hf O O Hf O O O O O Hf O O Lu O O Ca O O Lu O O O Lu Ca Lu O Lu O Lu", "tags": "0100101101011100000011111000011001011101100101010000111000100011111111112112211222121222121121121111222111121211222221222121222221211211121121111111111111111111111", "positions_angstrom": [[6.141, 8.973, 7.336], [5.877, 3.262, 17.056], [9.391, 1.949, 9.096], [10.166, 5.298, 6.29], [0.987, 7.671, 9.823], [6.963, 2.756, 8.449], [8.355, 3.197, 9.214], [9.142, 0.969, 14.982], [1.742, 6.793, 5.518], [4.431, 8.806, 10.563], [8.683, 5.002, 6.896], [7.739, 9.086, 12.854], [6.658, 4.676, 17.247], [5.598, 2.119, 13.48], [5.403, 3.307, 6.491], [3.148, 7.397, 7.695], [1.824, 9.548, 8.019], [3.17, 6.574, 6.29], [3.683, 3.306, 8.469], [4.172, 9.455, 9.086], [3.214, 7.483, 16.785], [7.178, 5.246, 15.797], [9.766, 5.87, 10.618], [3.034, 3.989, 9.859], [4.8, 7.226, 10.306], [0.199, 6.823, 6.041], [8.494, 9.266, 6.612], [4.538, 7.1, 5.562], [6.724, 8.22, 5.041], [2.46, 2.917, 10.884], [2.469, 3.771, 13.448], [7.877, 6.436, 6.675], [0.592, 8.653, 8.606], [1.844, 5.132, 9.682], [10.077, 9.801, 9.09], [9.034, 0.402, 9.554], [0.883, 6.208, 10.519], [9.11, 9.856, 12.481], [7.638, 0.006, 8.851], [8.328, 5.257, 11.132], [6.482, 0.842, 12.997], [3.407, 5.007, 6.542], [8.854, 4.558, 8.47], [3.172, 8.828, 11.534], [5.357, 8.448, 5.979], [8.265, 3.659, 10.764], [4.016, 9.436, 6.322], [8.33, 5.582, 12.719], [8.147, 7.855, 5.83], [7.968, 3.675, 6.211], [6.979, 1.038, 6.503], [7.304, 10.127, 7.324], [2.758, 2.5, 12.462], [5.421, 5.809, 9.924], [8.418, 2.43, 15.247], [4.506, 4.257, 7.458], [0.11, 7.644, 7.442], [5.345, 5.358, 8.371], [4.078, 6.624, 14.614], [3.329, 9.028, 7.77], [9.567, 7.525, 5.062], [6.842, 2.643, 6.839], [6.51, 3.447, 13.342], [0.569, 8.801, 17.228], [5.698, 9.513, 11.269], [6.243, 9.76, 12.784], [4.326, 4.764, 10.628], [5.056, 1.882, 14.971], [6.947, 5.824, 10.455], [3.058, 6.224, 15.801], [1.394, 6.302, 12.049], [1.898, 1.202, 12.79], [10.651, 3.966, 24.019], [10.696, 6.757, 16.885], [8.045, 10.005, 18.128], [10.649, 10.656, 22.494], [5.399, 9.538, 22.206], [9.081, 1.848, 18.837], [5.354, 6.606, 19.836], [5.399, 6.816, 22.007], [5.4, 4.286, 22.197], [7.147, 3.967, 24.016], [3.78, 0.531, 20.389], [8.899, 9.541, 22.201], [4.269, 1.939, 16.816], [7.149, 5.405, 22.487], [10.652, 6.772, 23.959], [10.647, 1.523, 23.971], [1.114, 3.189, 19.512], [1.898, 9.536, 22.202], [10.004, 5.32, 20.11], [3.8, 5.367, 20.26], [1.898, 8.064, 23.591], [4.366, 8.319, 19.398], [5.821, 9.566, 18.915], [8.9, 4.291, 22.205], [9.546, 7.451, 15.317], [0.352, 4.617, 17.288], [9.877, 8.575, 19.796], [4.356, 8.736, 15.634], [5.407, 1.565, 22.01], [8.899, 6.819, 22.004], [3.646, 9.212, 24.021], [6.997, 10.738, 20.374], [2.318, 9.331, 14.806], [1.922, 10.53, 18.39], [9.828, 3.82, 18.848], [1.899, 2.817, 23.596], [8.653, 6.867, 19.878], [5.398, 8.065, 23.594], [3.81, 10.425, 16.574], [3.505, 2.678, 18.684], [10.651, 5.403, 22.488], [3.65, 6.77, 23.963], [1.904, 6.813, 22.005], [10.647, 9.214, 24.018], [3.649, 10.65, 22.493], [1.704, 10.515, 16.353], [7.148, 6.773, 23.962], [7.15, 9.214, 24.02], [8.9, 1.571, 22.01], [2.107, 1.437, 19.851], [1.901, 4.284, 22.201], [8.939, 6.89, 17.842], [3.65, 3.964, 24.018], [3.65, 5.402, 22.488], [8.898, 8.069, 23.589], [5.401, 2.819, 23.592], [3.652, 1.522, 23.962], [8.923, 10.57, 19.808], [1.895, 1.564, 22.013], [5.924, 8.714, 16.928], [9.503, 0.572, 13.478], [7.149, 10.656, 22.495], [8.024, 4.233, 14.356], [0.408, 10.773, 20.372], [2.32, 2.004, 16.196], [8.9, 2.818, 23.596], [5.315, 9.112, 13.912], [3.081, 4.76, 16.523], [7.154, 1.524, 23.97], [6.975, 8.041, 19.628], [5.7, 0.972, 18.078], [1.246, 8.701, 19.134], [1.484, 6.168, 15.185], [8.053, 10.497, 15.646], [10.265, 6.545, 13.552], [4.355, 2.221, 12.442], [10.514, 1.004, 15.812], [5.369, 2.308, 19.984], [7.986, 4.063, 17.995], [5.755, 5.732, 18.046], [7.574, 1.624, 17.257], [1.412, 6.79, 18.628], [10.026, 4.521, 14.374], [8.91, 0.215, 11.124], [1.332, 3.75, 15.35], [3.473, 5.742, 12.693], [1.802, 9.662, 12.812], [10.316, 8.773, 12.541], [8.028, 8.524, 16.556], [7.126, 5.584, 20.403], [2.49, 4.702, 18.721]]}, "run_times": ["melt and quench of 2 cells with the learned potential PET-MAD, 64 runs (163 atoms): 2,431 to 6,362 s each on 4 vCPUs (AMD EPYC, Intel Xeon).", "r²SCAN relaxation, 128 runs (163 atoms): 152 to 1,458 s each on 16 vCPUs (AMD EPYC, Intel Xeon).", "HSE06 single point, 4 runs (163 atoms): 861 to 1,273 s each on 16 vCPUs (AMD EPYC, Intel Xeon)."]}